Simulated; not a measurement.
{"formula": "Sr2BiSbO6", "space_group": "C2/m", "property": "infrared spectrum", "method": {"name": "r²SCAN, from the harmonic vibrations at Γ and the Born charges", "program": "dft", "known_error": "In our tests of r²SCAN on 200 measured infrared and Raman lines of 41 crystals, half of the frequencies were within 1.6% and nine in ten within 7%, soft ones worst, but no intensity was compared with a measurement."}, "notes": ["By symmetry, the optical modes are 7Ag + 5Bg, seen in Raman spectra alone; and 6Au + 9Bu, seen in infrared spectra alone.", "Only a few kinds of bond are examined in naming a mode's motion, so it may also stretch others.", "The lines are at their harmonic, transverse frequencies. Stability away from Γ wasn't calculated. Intensities are areas, averaged over directions and for a mole of the formula as it's written. A relative one has the largest as 100, and is null where symmetry forbids the line. Brackets give the direction of the field that is absorbed. Only the main shares of the kinetic energy are given.", "The values leave out spin–orbit coupling.", "The remaining notes are on the crystal's structure and ground state.", "With spin–orbit coupling a gap in r²SCAN is usually too narrow, so it needn't be nearer the real one than the gap without."], "structure": {"cell": {"a": 10.149, "b": 5.91, "c": 5.977, "beta": 124.51}, "sites": [["Sr", "4i", 0.246, 0, 0.7297], ["Bi", "2a", 0, 0, 0], ["Sb", "2d", 0, 0.5, 0.5], ["O", "4i", 0.2732, 0, 0.173], ["O", "8j", 0.0576, 0.2641, 0.3309]], "relaxed_in": "r²SCAN", "starting_structure": "a calculated one from the Alexandria database"}, "values": {"infrared_active_lines": 15, "strongest_line_cm-1": 518, "its_intensity_km_per_mol": 1580, "total_intensity_km_per_mol": 9912, "highest_polar_longitudinal_frequency_cm-1": 672, "lines": [{"frequency_cm-1": 74, "symmetry": "Bg", "relative_intensity": null, "raman_active": true, "kinetic_energy": "Sr 58%, O 42%"}, {"frequency_cm-1": 85, "symmetry": "Au (∥ b)", "relative_intensity": 31, "raman_active": false, "kinetic_energy": "Sr 50%, O 41%"}, {"frequency_cm-1": 109, "symmetry": "Bg", "relative_intensity": null, "raman_active": true, "kinetic_energy": "O 98%", "motion": "turns SbO₆ groups"}, {"frequency_cm-1": 123, "symmetry": "Bu (⊥ b)", "relative_intensity": 3, "raman_active": false, "kinetic_energy": "Bi 54%, Sr 40%"}, {"frequency_cm-1": 134, "symmetry": "Ag", "relative_intensity": null, "raman_active": true, "kinetic_energy": "Sr 100%"}, {"frequency_cm-1": 138, "symmetry": "Bu (⊥ b)", "relative_intensity": 14, "raman_active": false, "kinetic_energy": "Bi 51%, Sr 31%"}, {"frequency_cm-1": 142, "symmetry": "Au (∥ b)", "relative_intensity": 20, "raman_active": false, "kinetic_energy": "Bi 59%, O 24%"}, {"frequency_cm-1": 150, "symmetry": "Bu (⊥ b)", "relative_intensity": 48, "raman_active": false, "kinetic_energy": "Sr 35%, O 33%, Sb 18%"}, {"frequency_cm-1": 153, "symmetry": "Ag", "relative_intensity": null, "raman_active": true, "kinetic_energy": "Sr 98%"}, {"frequency_cm-1": 166, "symmetry": "Bg", "relative_intensity": null, "raman_active": true, "kinetic_energy": "O 61%, Sr 39%", "motion": "turns SbO₆ groups"}, {"frequency_cm-1": 179, "symmetry": "Bu (⊥ b)", "relative_intensity": 46, "raman_active": false, "kinetic_energy": "Sr 34%, Sb 33%, O 27%", "motion": "shifts SbO₆ groups"}, {"frequency_cm-1": 216, "symmetry": "Au (∥ b)", "relative_intensity": 12, "raman_active": false, "kinetic_energy": "O 83%", "motion": "bends SbO₆ groups"}, {"frequency_cm-1": 238, "symmetry": "Au (∥ b)", "relative_intensity": 7, "raman_active": false, "kinetic_energy": "O 92%", "motion": "bends SbO₆ groups"}, {"frequency_cm-1": 263, "symmetry": "Ag", "relative_intensity": null, "raman_active": true, "kinetic_energy": "O 98%", "motion": "turns SbO₆ groups"}, {"frequency_cm-1": 297, "symmetry": "Bu (⊥ b)", "relative_intensity": 9, "raman_active": false, "kinetic_energy": "O 94%", "motion": "bends SbO₆ groups"}, {"frequency_cm-1": 311, "symmetry": "Au (∥ b)", "relative_intensity": 38, "raman_active": false, "kinetic_energy": "O 51%, Sb 46%", "motion": "bends SbO₆ groups"}, {"frequency_cm-1": 318, "symmetry": "Bu (⊥ b)", "relative_intensity": 67, "raman_active": false, "kinetic_energy": "O 51%, Sb 47%", "motion": "bends SbO₆ groups"}, {"frequency_cm-1": 338, "symmetry": "Bu (⊥ b)", "relative_intensity": 78, "raman_active": false, "kinetic_energy": "O 62%, Sb 35%", "motion": "bends SbO₆ groups"}, {"frequency_cm-1": 360, "symmetry": "Bg", "relative_intensity": null, "raman_active": true, "kinetic_energy": "O 99%", "motion": "bends SbO₆ groups"}, {"frequency_cm-1": 372, "symmetry": "Ag", "relative_intensity": null, "raman_active": true, "kinetic_energy": "O 100%", "motion": "bends SbO₆ groups"}, {"frequency_cm-1": 400, "symmetry": "Ag", "relative_intensity": null, "raman_active": true, "kinetic_energy": "O 100%", "motion": "bends SbO₆ groups"}, {"frequency_cm-1": 503, "symmetry": "Bu (⊥ b)", "relative_intensity": 78, "raman_active": false, "kinetic_energy": "O 94%", "motion": "stretches Sb–O antisymmetrically"}, {"frequency_cm-1": 518, "symmetry": "Au (∥ b)", "relative_intensity": 100, "raman_active": false, "kinetic_energy": "O 93%", "motion": "stretches Sb–O antisymmetrically"}, {"frequency_cm-1": 522, "symmetry": "Ag", "relative_intensity": null, "raman_active": true, "kinetic_energy": "O 100%", "motion": "stretches Sb–O antisymmetrically"}, {"frequency_cm-1": 539, "symmetry": "Bg", "relative_intensity": null, "raman_active": true, "kinetic_energy": "O 100%", "motion": "stretches Sb–O antisymmetrically"}, {"frequency_cm-1": 543, "symmetry": "Bu (⊥ b)", "relative_intensity": 78, "raman_active": false, "kinetic_energy": "O 94%", "motion": "stretches Sb–O antisymmetrically"}, {"frequency_cm-1": 683, "symmetry": "Ag", "relative_intensity": null, "raman_active": true, "kinetic_energy": "O 100%", "motion": "stretches Sb–O symmetrically"}]}, "ground_state": {"method": "r²SCAN", "program": "dft", "energy_above_hull_meV_per_atom": 18, "magnetic_order": "none"}, "notes_on_the_results": {"notes": ["The Born charges, as means over directions and each element's atoms, are 2.51 for Sr, 4.74 for Bi, 5.58 for Sb and −2.56 for O. A line's dipole needn't follow from the mean Born charges, since their principal values run from −4.06 to −1.68 for O.", "The remaining notes are on the crystal's structure and ground state.", "Another structure of this formula, one from Alexandria in space group P2_1/c, lies 13 meV per atom below the crystal.", "Without spin–orbit coupling, a wide gap in r²SCAN of an oxide of Bi is typically within about 10% of the measured edge of absorption."]}, "run_times": {"this_property": ["r²SCAN DFPT Γ-point phonons, permittivity and Born charges with their ground state (10 atoms, 4×4×4 k-mesh, further k-points of its own for the field's response): 26 s on 16 vCPUs (Intel Xeon)."]}}